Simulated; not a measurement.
{"formula": "MnPd12Cu3", "space_group": "P4/mmm", "property": "orbital make-up of the electronic states", "method": {"name": "r²SCAN, with Löwdin's projections of the states", "program": "our DFT code", "known_error": "In our tests on 61 crystals, our DFT code and VASP agreed within 0.05 eV on a centre and 1 point on a share nine times in ten, but another choice of orbitals often changes a share by 10 to 60% of itself, and typically moves a centre by 0.1 eV, or by 0.3 for an early metal's d and 0.7 for a metal's p."}, "notes": ["Our DFT code projects the states on free atoms' orbitals, made orthogonal by Löwdin's method, and our own script averages over energy, so counts and shares are approximate.", "A shell's centre is the mean energy of the middle 80% of its filled states, over all its element's atoms, and its marks are the means around their 10% and 90% points. Its count includes its share of the bonds, so a formally empty shell has one too.", "Energies are from the Fermi level, and states are counted down to −12 eV. A shell may have gaps between its marks, so its centre is a mean and needn't be a level. Weight in a distant band can pull a mark far out, and the centre too.", "Densities of states are of both spins, and are converged to about 5%, except beside narrow peaks and in dips. Those at the Fermi level are averaged over about 0.1 eV, so beside a steep edge they take in its tail.", "The rest of the states lies in shells that aren't named, such as most elements' outer s, or in no orbital, as between the atoms. Most metals' empty p shells aren't projected on, so their neighbours' counts and shares take in part of that weight.", "The remaining notes are on the crystal's structure and ground state.", "r²SCAN can give a metal moments that are too large, or that the real one lacks, and can choose the wrong order."], "structure": {"cell": {"a": 3.86, "c": 15.366}, "sites": [["Mn", "1a", 0, 0, 0], ["Pd", "1c", 0.5, 0.5, 0], ["Pd", "1d", 0.5, 0.5, 0.5], ["Pd", "2h", 0.5, 0.5, 0.2521], ["Pd", "4i", 0, 0.5, 0.128], ["Pd", "4i", 0, 0.5, 0.3764], ["Cu", "1b", 0, 0, 0.5], ["Cu", "2g", 0, 0, 0.2528]], "relaxed_in": "r²SCAN", "starting_structure": "a calculated one from the Alexandria database"}, "values": {"filled_shells": {"Mn 3d": {"electrons_per_atom": 5.4, "centre_eV": -2.91, "lower_mark_eV": -4.7, "upper_mark_eV": -1.0}, "Pd 4d": {"electrons_per_atom": 9.3, "centre_eV": -2.68, "lower_mark_eV": -4.7, "upper_mark_eV": -0.7}, "Cu 3d": {"electrons_per_atom": 9.8, "centre_eV": -2.06, "lower_mark_eV": -3.7, "upper_mark_eV": -0.8}}, "states_at_the_fermi_level_per_eV_per_atom": 0.92, "mean_states_per_eV_per_atom_in_ranges_from_the_fermi_level": {"−1.5 to 0 eV": 1.73, "−0.3 to 0 eV": 0.97, "0 to 0.3 eV": 0.75, "0 to 1.5 eV": 0.39}, "shares_at_the_fermi_level_percent": {"Pd 4d": 85, "Cu 3d": 3, "Mn 3d": 1, "the rest": 11}, "states_at_the_fermi_level_per_eV_per_atom_of_its_element": {"Mn 3d": 0.15, "Pd 4d": 1.04, "Cu 3d": 0.16}}, "ground_state": {"method": "r²SCAN", "program": "our DFT code", "energy_above_hull_meV_per_atom": 8, "magnetic_order": "antiferromagnetic"}, "notes_on_the_results": {"notes": ["Within 1.5 eV of the Fermi level the density of states, per eV and atom and averaged over about 0.1 eV, is highest (2.67) at −0.70 eV. Within 1.5 eV of the Fermi level it is lowest (0.21) at the upper end of that range."]}, "run_times": {"this_property": ["Our DFT code, r²SCAN single point with density of states (32 atoms, 243 k-points, 867-point k-mesh for the density of states, spin-polarised): 4.1 min on 16 vCPUs (AMD EPYC)."]}}